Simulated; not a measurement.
{"formula": "CuInZrS3", "space_group": "Cmcm", "property": "relaxed structure and formation energy", "method": {"name": "r²SCAN", "program": "dft", "known_error": "On compounds other than oxides and halides in our tests, it missed measured formation enthalpies by 0.06 eV per atom and volumes by 1.6% on average. Its competing phases and elements may have used any of our builds. Put on one zero, their energies agreed within 0.13 meV per atom in nine of ten, but about one magnetic run in fifty ended in another state."}, "notes": ["The hull is built from a list of measured and predicted phases of these elements, in the same method. Most of those were relaxed by a learned potential and then loosely by DFT, which in a few left the potential's cell as it was.", "In our tests the cohesive energies of 22 transition metals missed by 0.4 eV per atom on average, and a compound carries its elements' errors in proportion.", "A label such as S1 counts that element's sites, in the structure's order.", "Our list of phases has no other structure of this formula, so none was compared.", "r²SCAN puts Cu's and Ag's filled d levels too high, so such a compound's gap is typically 0.6 to 1.1 eV too narrow, and can close."], "caution": "Some of these results are doubtful; see the notes after them.", "values": {"formation_energy_eV_per_atom": -1.113, "energy_above_hull_meV_per_atom": 25, "cohesive_energy_eV_per_atom": 4.59, "band_gap_eV": 0.69, "gap_is_direct": true, "least_direct_gap_eV": 0.69, "density_g_per_cm3": 4.79, "volume_Å3_per_atom": 21.12, "magnetic_order": "none", "dimensions_of_bonding": 3, "is_polar": false, "nearest_neighbours_Å": {"Cu–S": 2.28, "Zr–S": 2.59, "In–S": 3.09}, "neighbours": {"Cu": "4 S (2 at 2.28 and 2 at 2.33 Å) and 4 Zr at 3.11 Å [CuS₄ tetrahedron, angles 105 to 116°]", "In": "8 S (2 at 3.09, 4 at 3.28 and 2 at 3.37 Å), 2 Cu at 3.61 Å and 2 In at 3.71 Å", "Zr": "6 S (4 at 2.59 and 2 at 2.60 Å), 4 Cu at 3.11 Å and 2 Zr at 3.71 Å [ZrS₆ octahedron]", "S1": "2 Cu at 2.33 Å (105° apart), 2 Zr at 2.60 Å and 2 In at 3.09 Å", "S2": "1 Cu at 2.28 Å, 2 Zr at 2.59 Å and 3 In (2 at 3.28 and 1 at 3.37 Å)"}, "shortest_distances_of_other_pairs_Å": {"Cu–Cu": 3.71}, "lowest_mixture_of_other_formulas": [{"formula": "CuZr2S4", "space_group": "Fd-3m", "share_of_atoms": 0.583, "formation_energy_eV_per_atom": -1.546, "structure_is_from": "the Materials Project"}, {"formula": "InS", "space_group": "P6_3/mmc", "share_of_atoms": 0.333, "formation_energy_eV_per_atom": -0.707, "structure_is_by_analogy": true}, {"formula": "Cu", "share_of_atoms": 0.083}], "energy_above_that_mixture_meV_per_atom": 25}, "structure": {"cell": {"a": 3.707, "b": 13.98, "c": 9.779}, "sites": [["Cu", "4c", 0, 0.4616, 0.25], ["In", "4c", 0, 0.74, 0.25], ["Zr", "4a", 0, 0, 0], ["S", "4c", 0, 0.0631, 0.25], ["S", "8f", 0, 0.3756, 0.0522]], "relaxed_in": "r²SCAN", "before_relaxation": {"source": "a calculated one from the Alexandria database", "space_group": "Cmcm", "cell": {"a": 3.717, "b": 14.117, "c": 9.795}, "sites": [["Cu", "4c", 0, 0.4635, 0.25], ["In", "4c", 0, 0.7437, 0.25], ["Zr", "4a", 0, 0, 0], ["S", "4c", 0, 0.065, 0.25], ["S", "8f", 0, 0.3757, 0.0528]]}}, "notes_on_the_results": {"notes": ["A learned potential took the relaxation's first steps, and DFT finished it. Its relaxation looked for no distortion of lower symmetry, except any that an order of spins or orbitals brings. A separate calculation of its harmonic phonons, in the same method, gave an imaginary mode. That may mean that the crystal would distort at 0 K. These values are for the structure as given.", "With a gap as narrow as this crystal's, r²SCAN can put the wrong valley lowest, as it does in Ge.", "Through its 4 S, Cu shares edges with 3 In and 4 Zr, and corners with 2 Cu (Cu–S–Cu 105°) and 4 In. Through its 8 S, In shares faces with 2 In, edges with 3 Cu, 4 In and 6 Zr, and corners with 4 Cu and 4 Zr. Through its 6 S, Zr shares edges with 4 Cu, 6 In and 2 Zr, and corners with 4 In and 2 Zr (Zr–S–Zr 140°).", "The formation energy is relative to fcc Cu, tetragonal In, ω-Zr (lower in r²SCAN than its usual form) and orthorhombic S₈.", "The InS in the mixture lies 5 meV per atom below a measured form, which is in space group Pnnm (COD 1540925).", "No moments survive from a start with parallel spins.", "The band gap is direct, at Γ."]}, "run_times": {"relaxation_and_ground_state": ["The learned potential PET-MAD, first guess at the structure, which DFT may not use (12 atoms): 13 s on 4 vCPUs (AMD EPYC).", "r²SCAN single point, 2 runs (12 atoms): 15 s (48 k-points, spin-polarised) and 21 s (192 k-points) on 4 vCPUs (AMD EPYC).", "r²SCAN relaxation, 2 runs (12 atoms): 7 s (160 k-points, 2 steps) and 13 s (80 k-points, 6 steps) on 16 vCPUs (AMD EPYC).", "r²SCAN single point with band energies (12 atoms, 120 k-points, bands at 118 k-points): 13 s on 16 vCPUs (AMD EPYC).", "r²SCAN single point with band energies (12 atoms, 120 k-points, bands at 11 k-points): 11 s on 4 vCPUs (AMD EPYC).", "Together these used 13 vCPU-minutes."]}}